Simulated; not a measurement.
{"formula": "Zr4PtC2", "space_group": "Cmcm", "property": "optical response and colour of a metal", "method": {"name": "r²SCAN", "program": "dft", "known_error": "In our tests on 21 metals, its reflectance near 633 nm missed the measured one by 4 percentage points in the median, but by 19 to 28 in copper, TiN and AuAl₂, and in an earlier test by 38 in VN."}, "notes": ["The spectrum is that of independent particles, without local fields or spin–orbit coupling. The free electrons' damping isn't calculated, but taken as 0.1 eV. The transitions between bands are smeared by 0.1 eV, and their lifetimes, which would smooth peaks and dips, are left out.", "A reflectance is a flat surface's at normal incidence, and the colour is that of its mirror reflection in daylight. They and ε are means over polarisations. The film is free-standing and has that mean ε, and the sunlight is AM1.5G. The sphere is far smaller than the wavelength, and a value for a range is a mean over photon energy. The dip is the lowest clear local minimum from 390 to 750 nm, and its place is only rough.", "The lowest plasmon is taken as the first energy at which ε₁ rises through zero with an ε₂ under 2, or under 5 if that zero is sharp. The strongest peak of energy loss can lie far higher. Over 8 eV ε₁ often grazes zero, so the plasmon can be many eV wide, and another zero could have counted. Its energy hasn't been tested against measurement."], "values": {"unscreened_plasma_energy_of_free_electrons_eV": 3.27, "least_unscreened_plasma_energy_over_polarisations_eV": 1.69, "polarisation_of_plasmon_and_onset": "along a", "lowest_plasmon_eV": 15.78, "interband_onset_eV": null, "reflectance_percent": {"450 nm": 36, "550 nm": 45, "633 nm": 49, "650 nm": 50}, "permittivity_at_633_nm": {"ε1": 0.19, "ε2": 14}, "dip_in_reflectance": {"wavelength_nm": 460, "reflectance_percent": 36}, "interband_ε2": {"0.5 eV": 45, "0.75 eV": 41, "1 eV": 36, "1.25 eV": 28, "1.5 eV": 21, "2 eV": 13, "3 eV": 12, "5 eV": 11}, "colour_CIELAB": {"L*": 72, "a*": 1, "b*": 9, "C*": 9}, "sunlight_absorbed_by_an_opaque_piece_percent": 47, "daylight_through_a_10_nm_film_percent": 35, "width_of_hyperbolic_range_eV": 0.0, "absorption_of_a_small_sphere_in_water_um2_per_um3": {"400 to 700 nm": 17, "700 to 1350 nm": 5.7}, "mean_interband_ε2_from_800_to_2500_nm": 34}, "structure": {"cell": {"a": 3.392, "b": 11.308, "c": 12.021}, "sites": [["Zr", "4a", 0, 0, 0], ["Zr", "4c", 0, 0.4289, 0.25], ["Zr", "8f", 0, 0.2665, 0.6075], ["Pt", "4c", 0, 0.1093, 0.25], ["C", "8f", 0, 0.3647, 0.0589]], "relaxed_in": "r²SCAN", "starting_structure": "a calculated one from the Alexandria database"}, "ground_state": {"method": "r²SCAN", "program": "dft", "energy_above_hull_meV_per_atom": 30, "magnetic_order": "none"}, "notes_on_the_results": {"notes": ["The free electrons' plasma energy is 3.27 eV (4.8 along a, 2.4 along b and 1.7 along c). The plasmon is given for light polarised along a, where the crystal conducts best. That polarisation's ε₁ first rises through zero at 2.28 eV, but with an ε₂ of 9.9 that is too damped to count as a plasmon. The lowest zero that is sharp, or has little loss, is the plasmon at 15.78 eV.", "Up to 8 eV, the mean ε₂ of the transitions between bands has a local peak of 12 at 3.1 eV. For light polarised along a, the ε₂ of the transitions between bands is already over 1 at 0.3 eV, the lowest energy that is looked at, so no onset is given. A clear window, in which it stays under 1 just above the plasmon, is looked for only where the plasmon lies under 5 eV.", "At 633 nm, by axis, ε is −3.9 + 12i along a, −0.12 + 14i along b and 4.6 + 16i along c. Depending on the polarisation, it reflects 53% along a, 47% along b and 46% along c, a contrast of 7 points.", "Between 0.5 and 5 eV, a small sphere of it in water absorbs with its most prominent peak at 2.52 eV, where its cross-section for each volume is 20 μm² per μm³ and ε is 0.70 + 11i for the polarisation that absorbs most. By 5 eV that cross-section has risen further, to 43. The sphere's plasmon needs ε₁ near −3.5 and a small ε₂.", "From 0.3 eV, the lowest energy that is looked at, to 2.28 eV, ε₁ is negative for one polarisation and positive for another, and that is the widest of several such stretches. But to count as hyperbolic it has to be larger in size than ε₂ in both, and no such range is 0.05 eV wide. Within that stretch it comes nearest at 0.73 eV, where ε is −27 + 48i along a, 15 + 53i along b and 14 + 31i along c."]}, "run_times": {"this_property": ["r²SCAN single point with independent-particle optics (14 atoms, 324 k-points, 195 bands, k·p interpolation between the k-points): 2.4 min on 4 vCPUs (AMD EPYC)."]}}